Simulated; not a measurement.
{"formula": "Ca4Sb2O", "space_group": "I4/mmm", "property": "point defect", "of": {"defect": "interstitial O"}, "method": {"name": "r²SCAN+rVV10 supercell at one k-point, searched from several starting structures in PBEsol, corrected for its size, and set against HSE06's band edges", "program": "VASP 6.6.1, with our DFT code for the band edges and the permittivity, and pydefect 0.10.1 for the correction"}, "notes": ["Charges from 0 to −2 were calculated, in a supercell of 49 atoms whose images lie 10.4 Å apart. There, at one mean-value k-point, away from Γ, VASP relaxed nine defect structures with PBEsol, and then, with r²SCAN+rVV10, the best at each charge that the defect held. A relaxation stops, often at its first step in the second functional, once it is predicted to gain under 4 meV more in the first or 8 meV in the second, and that gain is counted. One that runs out of steps may have up to 50 meV left. The size correction (after Kumagai and Oba) uses a static permittivity of 17 to 33 by axis.", "O₂ is taken as no richer than at 1000 K and 1 bar, and all else is at 0 K.", "Only its likeliest places were calculated, so a lower one may have been missed. Only the nearest neighbours are listed, so longer bonds may be left out.", "The remaining notes are on the crystal's structure and ground state.", "The gap in r²SCAN+rVV10 is typically 20 to 30% too narrow, by our tests.", "With spin–orbit coupling a gap in r²SCAN+rVV10 is usually too narrow, so it needn't be nearer the real one than the gap without."], "values": {"host_band_gap_eV": 1.54, "stable_charges": [0, -2], "further_charges_may_be_stable": true, "transition_levels": [{"charges": "0/-2", "above_valence_band_eV": 0.8, "below_conduction_band_eV": 0.74}], "formation_energy_with_fermi_level_at_valence_band_top_eV": {"0": 1.84, "-2": 3.43}, "formation_energy_with_fermi_level_in_mid_gap_eV": 1.84, "growth_for_these_energies": {"favours_the_defect": "most", "chemical_potentials_from_elements_at_0_K_eV": {"O": -4.36}, "in_equilibrium_with": ["elemental Sb", "solid CaO from the Materials Project"]}, "opposite_growth": {"chemical_potentials_from_elements_at_0_K_eV": {"O": -6.77}, "in_equilibrium_with": ["solid Ca₂Sb from the Materials Project"], "adds_to_formation_energy_eV": 2.41}}, "structure": {"cell": {"a": 4.668, "c": 16.212}, "sites": [["Ca", "4c", 0, 0.5, 0], ["Ca", "4e", 0, 0, 0.1651], ["Sb", "4e", 0, 0, 0.3607], ["O", "2a", 0, 0, 0]], "relaxed_in": "r²SCAN+rVV10", "starting_structure": "a measured one from the Crystallography Open Database"}, "ground_state": {"method": "r²SCAN+rVV10", "program": "our DFT code", "energy_above_hull_meV_per_atom": 0, "magnetic_order": "none"}, "notes_on_the_results": {"notes": ["Aligned by the mean electrostatic potential, HSE06's valence-band top lies 0.18 eV below r²SCAN+rVV10's, and its conduction-band bottom 0.15 eV above r²SCAN+rVV10's, whose gap is 1.21 eV with the supercell's settings. These values leave out spin–orbit coupling, which narrows the ground state's gap by 0.18 eV. Unless it is said below, a deep level stays put while those edges move, so its depth changes by that edge's shift.", "The level (0/−2) takes more than one electron at once (negative U), and there the charge −1 lies 0.47 eV higher with its hole self-trapped (and its self-interaction taken out).", "At a charge of −2, it has 4 Ca at 2.23 Å. At a charge of 0, it has 1 Sb at 2.10 Å and 3 Ca at 2.26 to 2.29 Å.", "From its element at 0 K, whatever else that would form, it costs 4.36 eV less.", "The following capture's numbers are only for information, and aren't settled, since one of its two states is never stable. At a charge of −1 the defect can capture an electron from the conduction-band bottom, which frees 1.21 eV. The atoms then move, by 4.8 amu^½ Å in mass-weighted distance, and give 1.18 eV to phonons, so the emission peaks at 0.03 eV. Of that relaxation, 0.14 eV is the correction for the cell's size, mostly for the ions' polarisation beyond it. The motion and its forces are only those within the cell. By the forces that set off that motion, the phonons' mean energy is 22 meV, and so the Huang–Rhys factor is 54. That makes the band 0.38 eV wide at half its height in the cold, and 0.60 eV at 300 K. The two states' parabolas cross 0.00 eV up, which is the classical barrier to capture without light. Any error in HSE06's gap passes into these energies. This capture is at the level (−1/−2), 0.33 eV above the valence-band top and 1.21 eV below the conduction-band bottom. That isn't among the levels above, since the state at a charge of −1 misses being stable by 0.47 eV where it comes nearest. In that state the hole traps itself. 33% of its orbital is on one O, with 27% on one Sb and 7% on one Ca, up to 5.6 Å away. The O's 4 bonds to Ca, of 2.23 Å, change by between −0.03 and +1.05 Å. The O moves 0.74 Å relative to those neighbours. Of the atoms that hold it, one O and one Sb close from 3.19 to 2.48 Å.", "No run was made at a positive charge, since the search stops where PBEsol shows no level of the defect's own for more holes, so such a state isn't ruled out.", "With the Fermi level at the valence-band top, the formation energy is 3.10 eV at a charge of −1. By these runs that charge is never stable."], "on_the_method": {"known_error": "This sort of defect wasn't checked systematically, but donors' levels deeper than 0.1 eV were 0.4 eV from measured ones on average, and anion vacancies' 0.6 eV; formation energies were 0.5 eV off for Schottky and Frenkel pairs, nearly all in halides, and a like calculation of neutral oxygen vacancies was 0.8 eV off."}}, "run_times": {"this_property": ["Our DFT code, r²SCAN single point, 2 runs (7 atoms): 6 s (75 k-points) and 7 s (243 k-points) on 4 vCPUs (Intel Xeon Platinum 8488C).", "Our DFT code, r²SCAN single point with band energies, 5 runs (7 atoms, 75 k-points): from 4 s (bands at 5 k-points) to 8 s (bands at 55 k-points) on 4 vCPUs, summing to 29 s.", "Our DFT code, HSE06 single point with band energies (7 atoms, 147 k-points, bands at 2 k-points): 58 s on 16 vCPUs (AMD EPYC).", "Our DFT code, r²SCAN single point with band energies (7 atoms, 147 k-points, bands at 4 k-points): 7 s on 4 vCPUs (AMD EPYC).", "Our DFT code, r²SCAN DFPT Γ-point phonons, permittivity and Born charges with their ground state (7 atoms, 100 k-points, 600-point k-mesh for the density and further k-points of its own for the field's response): 37 s on 16 vCPUs (AMD EPYC).", "pydefect, finite-size charge corrections, 9 runs: 2 to 6 s each on 4 vCPUs (AMD EPYC), summing to 25 s.", "Its runs, timed or not, include those on the perfect crystal, and any on an element, but not those behind its hull of competing phases."]}}